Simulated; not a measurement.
{"step": "CH2CHCH* → CH2CCH* + H*", "face": "Ni₂Al₃(10-11)", "about": "Part of a network of reactions for the thermal atomic layer deposition of Ni2Al3 on itself. The slab was cut from the crystal at rev-vdW-DF2's lattice (a = 4.023, c = 4.895 Å), and is 8.5 Å thick, with its lowest 56% of atoms held and Al outermost. In rev-vdW-DF2 it had the lowest surface energy of 27 endings of 9 low-index faces that aren't polar, each in its smallest cell, at chemical potentials midway between those of the film's equilibria with its two neighbouring solids. In rev-vdW-DF2's tests of this slab with Cl, CO and an adatom, a finer k-mesh than the energies' moved an energy of adsorption by up to 0.01 eV (0.9%), a wider cell (where the site was the same) by 0.01 eV (0.9%), and more held layers by 0.04 eV (2.9%), where the percentages are of those energies' mean size.", "method": "Plane-wave PAW DFT in our DFT code. rev-vdW-DF2 made the structures and vibrations, from starts that learned potentials proposed, and r²SCAN+rVV10, optB88-vdW and RPBE are single points on those structures. optB88-vdW is close kin to rev-vdW-DF2, so their agreement shows little, and RPBE has no dispersion, so it binds large fragments too weakly. A star marks what is adsorbed. Each fragment is alone in its cell on a clean face, where a film that grows is crowded and rough. Energies are electronic, with no zero-point energy unless they say so. The slab is Al60Ni30, with its lowest 50 atoms held, in a cell of 1.21 nm² by 25 Å, with a dipole correction. Its k-mesh is 2×2 shifted for structures and 3×3 for energies, which are extrapolated from a Gaussian smearing of 0.2 eV. Each energy had a search for lower electronic states. rev-vdW-DF2's also tested for a magnet, and the other methods have spin only where it found one. Wavenumbers are with the slab held still, so by the reduced mass the stretch of a bond to one of its atoms is too low, by up to about half where that atom is much the lighter. Reactants and products are each at their lowest found, and apart, from runs that aren't among those timed here. Atoms count as bonded within 1.22 times the sum of their covalent radii plus 0.1 Å, and hollows of different stacking aren't told apart.", "search": "The learned potential PET-MAD began 18 scans and 40 guesses with the bonds half made, and refined the lowest, which it also tried at 24 other places. Another learned potential climbed from 32 copies of the lowest tops. DFT tried 2 of the lowest paths, and a lower one may exist. Moves between sites and conformers are taken to be faster than the step. One calculator jumped between all these structures, which is the likely cause of any warning on its trajectory's energy.", "known_errors": ["Against 15 barriers of small molecules on Ru, Rh, Ir and NiAl, derived from measurements (three are those of functionals that match molecular beams, one of them RPBE), the mean absolute error was 0.41 eV (46% of the mean size) in rev-vdW-DF2, 0.50 (55%) in r²SCAN+rVV10, 0.35 (39%) in optB88-vdW and 0.16 (18%) in RPBE. On average rev-vdW-DF2 put the 7 from the gas 0.56 eV (77%) too low, the 5 splittings on the surface 0.29 eV (31%) too low and the 3 recombinations 0.28 eV (22%) too high. In rev-vdW-DF2, 29 differences between them of over 0.2 eV (0.87 on average) were 58% off, and 86% had the right sign. So rev-vdW-DF2 missed our pass mark (0.2 eV and 25%, with differences under 50% off and 85% right in sign). RPBE met it. Trends between faces are barely tested. No measured case had a halogen, a precursor or a large ligand, or was on Mo or a silicide.", "A random 162 steps were searched again on PET-MAD alone, about three times as hard and from another seed. In rev-vdW-DF2 its top was over 0.1 eV lower (about 14% of a typical barrier) in 24, and that much higher in 11. Only 10 of the lower ones were converged saddles that lead to the products, and those were at most 0.5 eV lower.", "As a test of the program alone, VASP made r²SCAN+rVV10 single points on the same structures for 1099 steps of smaller fragments without spin. Its barriers differed from our DFT code's by a mean 0.004 eV (0.6% of their mean size), and by at most 0.03."], "outcome": "The top is a saddle that was converged on DFT's forces, with a negative curvature along its mode. DFT relaxations from its two sides gave the structures before and after it. Those could stop at 0.05 eV/Å, so either may be a shelf and no true minimum.", "top_above_the_reactants_eV": {"rev-vdW-DF2": 1.18, "r²SCAN+rVV10": 1.16, "optB88-vdW": 1.19, "RPBE": 1.39, "range": "0.23 eV, 19% of their mean size (0.03 eV without RPBE)"}, "reaction_energy_eV": {"rev-vdW-DF2": -0.09, "r²SCAN+rVV10": -0.17, "optB88-vdW": -0.13, "RPBE": 0.07, "range": "0.24 eV, 209% of their mean size (0.08 eV without RPBE)", "signs": "differ, but only by RPBE's"}, "rates": {"about": "By transition-state theory, at kT/h over the highest in free energy of the top and the two sides, with no tunnelling, diffusion or count of equivalent paths. Where two fragments meet, a constant is per site, and is to be multiplied by both coverages. The adsorbate's atoms vibrate harmonically on a rigid slab, with imaginary modes and those under 50 cm⁻¹ raised to that, which understates the entropy of what is loosely bound.", "°C": [200, 300, 400], "forward": {"rev-vdW-DF2_zero_point_change_to_the_top_eV": -0.19, "rev-vdW-DF2_prefactor_over_the_top_at_300_°C_per_s": "4.3e+12", "log10_rate_constant_per_s": {"rev-vdW-DF2": [2.0, 3.9, 5.3], "r²SCAN+rVV10": [2.2, 4.1, 5.4], "optB88-vdW": [1.9, 3.8, 5.2], "RPBE": [-0.2, 2.1, 3.7], "range": [2.4, 2.0, 1.7], "range_without_RPBE": [0.3, 0.3, 0.2]}}, "backward": {"rev-vdW-DF2_zero_point_change_to_the_top_eV": -0.03, "rev-vdW-DF2_prefactor_over_the_top_at_300_°C_per_s": "5.6e+12", "log10_rate_constant_per_s": {"rev-vdW-DF2": [-0.5, 1.9, 3.5], "r²SCAN+rVV10": [-1.1, 1.3, 3.0], "optB88-vdW": [-1.0, 1.4, 3.1], "RPBE": [-1.0, 1.4, 3.1], "range": [0.6, 0.6, 0.5], "range_without_RPBE": [0.6, 0.6, 0.5]}}}, "in_rev-vdW-DF2": {"apart": {"CH2CHCH*": "C to 2 Al; C to 1 Al (×2)", "CH2CCH*": "C to 2 Al (×2); C to 1 Al", "H*": "H to 1 Al"}, "along_the_path": {"before": {"eV_against_the_top_on_the_structures_mesh": -1.06, "parting_C3–H4_Å": 1.11, "bonded": "C to 2 Al; C to 1 Al (×2)"}, "top": {"eV_against_the_top_on_the_structures_mesh": 0.0, "parting_C3–H4_Å": 1.77, "bonded": "C to 2 Al (×2); H to 1 Al; C to 1 Al"}, "after": {"eV_against_the_top_on_the_structures_mesh": -1.13, "parting_C3–H4_Å": 4.25, "bonded": "C to 2 Al (×2); H to 1 Al; C to 1 Al"}}, "at_the_top": {"bonds_to_the_slab_Å": {"C1–Al(s)": [1.98, 2.09], "C3–Al(s)": [2.06, 2.18], "H4–Al(s)": [1.7], "C5–Al(s)": [2.06]}, "own_bonds_Å": {"C1–H2": 1.11, "C1–C3": 1.44, "C3–C5": 1.45, "C5–H6": 1.1, "C5–H7": 1.1}, "bader_charge_e": -2.86, "bader_charges_e": {"C1": -1.19, "H2": 0.01, "C3": -0.75, "H4": -0.45, "C5": -0.51, "H6": 0.01, "H7": 0.02}, "work_function_eV": {"clean": 3.87, "with_it": 3.95}, "largest_move_of_a_slab_atom_Å": 0.47, "wavenumbers_cm-1": "812i 193 234 340 366 384 509 562 611 656 754 838 925 1043 1131 1256 1388 1460 2895 2971 3046", "structure_Å": "C1 0.00 0.00 1.47; H2 -0.55 0.08 2.42; C3 1.38 0.41 1.46; H4 2.51 -0.93 1.72; C5 1.90 1.54 2.19; H6 2.97 1.53 2.43; H7 1.28 1.98 2.98; Al(s) -0.89 1.25 0.05; Al(s) -0.29 -1.42 0.12; Al(s) 2.48 -0.62 0.04; Al(s) 1.91 2.12 0.21"}}, "run_times": ["a search for a fragment's poses with the learned potential PET-MAD (97 atoms): 749 s on 16 vCPUs (Intel Xeon).", "a search for a step's saddles with the learned potential PET-MAD (97 atoms): 1,545 s on 16 vCPUs (Intel Xeon).", "rev-vdW-DF2 search for a saddle and its ends in our DFT code, with the learned potential PET-MAD choosing the steps (97 atoms): 588 s on 16 vCPUs (AMD EPYC).", "rev-vdW-DF2 relaxation of a slab in our DFT code (90 atoms): 31 s on 16 vCPUs (AMD EPYC).", "rev-vdW-DF2 single point on a slab in our DFT code, with a search for lower electronic states, 3 runs (90 to 97 atoms): 43 to 650 s each on 16 vCPUs (AMD EPYC, Intel Xeon).", "r²SCAN+rVV10 single point on a slab in our DFT code, with a search for lower electronic states, 2 runs (90 to 97 atoms): 135 to 142 s each on 16 vCPUs (AMD EPYC).", "optB88-vdW single point on a slab in our DFT code, with a search for lower electronic states, 2 runs (90 to 97 atoms): 32 to 124 s each on 16 vCPUs (AMD EPYC, Intel Xeon).", "RPBE single point on a slab in our DFT code, with a search for lower electronic states, 2 runs (90 to 97 atoms): 42 to 45 s each on 16 vCPUs (AMD EPYC).", "searches for saddles and their ends with a learned potential, and not DFT (97 atoms): 18 s on one shared H100.", "rev-vdW-DF2 force constants of an adsorbate by finite differences in our DFT code, 2 runs (97 atoms): 444 to 649 s each on 16 vCPUs (Intel Xeon)."]}